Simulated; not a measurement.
{"material": "amorphous As₃₁Ge₁₇Se₂₉Te₂₃", "nominal_atomic_percent": {"As": 31.0, "Ge": 17.0, "Se": 29.0, "Te": 23.0}, "how_its_cells_were_made": "A learned potential (a NEP) cooled 6 melts of about 100 atoms (starting temperature 1200 K) at 0.7 K/ps, under 0.3 GPa, and another, PET-MAD, annealed them. VASP, in r²SCAN+rVV10 without spin, then relaxed each glass's atoms and volume at 0 K. The melts were cooled under a load, which was chosen to bring six trial glasses near their measured densities. So fast a quench leaves more disorder than a real glass has, and the composition may really crystallise or unmix.", "cell": "Number 6 of 6. One cell's values scatter about the glass's.", "atoms_in_the_cell": {"As": 32, "Ge": 17, "Se": 30, "Te": 24}, "structure": {"method": "A learned potential's quench, last relaxed in r²SCAN+rVV10 by our DFT code.", "cubic_cell_side_angstrom": 14.695, "positions_angstrom": {"As": [[8.47, 1.9, 5.5], [2.0, 1.7, 8.11], [1.99, 12.46, 1.13], [7.27, 7.42, 14.3], [8.14, 5.74, 10.77], [13.97, 5.99, 12.33], [7.1, 4.43, 1.9], [9.14, 3.09, 8.79], [2.48, 4.77, 3.06], [11.23, 1.73, 9.1], [4.11, 3.67, 10.08], [5.89, 10.68, 13.71], [2.58, 7.03, 7.61], [4.21, 11.77, 2.05], [9.34, 13.31, 10.57], [0.41, 13.48, 5.77], [8.32, 3.32, 11.15], [13.86, 7.56, 2.0], [12.31, 7.49, 11.33], [10.62, 0.93, 4.84], [0.87, 7.3, 0.22], [3.86, 12.07, 4.49], [13.73, 14.49, 8.99], [0.65, 6.0, 10.22], [4.69, 2.58, 6.24], [2.71, 14.26, 5.09], [14.16, 8.12, 9.76], [14.65, 0.95, 6.97], [3.92, 0.37, 7.22], [2.43, 3.62, 6.63], [7.91, 11.11, 10.39], [12.57, 9.08, 13.23]], "Ge": [[11.21, 9.05, 5.55], [14.02, 2.94, 14.02], [1.42, 10.35, 2.29], [8.46, 10.27, 4.7], [12.85, 11.37, 7.9], [10.19, 14.26, 8.43], [3.04, 9.29, 10.12], [11.17, 11.82, 11.27], [6.01, 2.54, 11.16], [8.75, 6.82, 4.27], [7.56, 12.53, 1.93], [6.08, 7.11, 6.15], [1.11, 4.96, 0.95], [1.41, 0.78, 3.37], [8.75, 1.27, 1.96], [13.18, 0.08, 12.23], [4.32, 7.33, 9.37]], "Se": [[8.93, 5.98, 1.98], [14.13, 14.25, 3.57], [13.95, 0.6, 14.43], [3.81, 6.85, 5.57], [6.09, 8.58, 12.53], [2.32, 9.45, 7.82], [7.35, 12.19, 12.46], [13.8, 9.96, 2.06], [13.34, 12.42, 12.06], [10.65, 2.34, 2.89], [8.1, 2.86, 0.31], [9.33, 9.83, 6.86], [11.59, 13.11, 6.82], [9.3, 13.87, 0.99], [13.34, 9.98, 6.06], [6.75, 8.55, 4.24], [13.72, 3.92, 1.5], [10.39, 9.77, 3.4], [6.4, 7.94, 8.34], [1.96, 10.65, 4.63], [1.9, 11.77, 13.62], [0.15, 0.96, 10.74], [1.56, 3.78, 13.61], [5.54, 3.87, 8.1], [7.68, 12.47, 4.35], [11.59, 10.19, 9.52], [7.31, 5.21, 5.5], [7.09, 1.02, 3.67], [5.52, 13.66, 1.42], [4.66, 5.75, 11.13]], "Te": [[4.18, 2.87, 2.5], [9.24, 6.17, 13.11], [14.15, 6.22, 6.33], [11.85, 7.28, 0.3], [5.75, 0.28, 9.88], [10.23, 10.29, 13.12], [4.0, 11.52, 11.05], [10.33, 5.4, 9.32], [11.47, 6.44, 5.45], [5.58, 1.44, 13.5], [14.06, 4.45, 8.46], [11.64, 2.72, 6.44], [5.5, 5.55, 0.12], [7.59, 10.08, 1.06], [2.56, 1.15, 1.09], [3.82, 14.63, 11.94], [7.9, 14.66, 7.24], [2.87, 8.28, 1.61], [0.48, 12.24, 8.74], [5.77, 11.72, 8.9], [12.42, 3.88, 12.19], [10.81, 0.99, 11.99], [0.81, 3.19, 4.47], [0.96, 9.16, 11.66]]}}, "density": {"method": "The volume that VASP's r²SCAN+rVV10 gave after the learned potential's quench.", "known_error": "It was about 4% under the measured density in 32 chalcogenide glasses and films.", "g_per_cm3": 4.74}, "thermal_conductivity": {"method": "Calculated by the harmonic theory of Allen and Feldman, in r²SCAN+rVV10 without spin, by our plane-wave PAW DFT code. That relaxed the cell's atoms again at its volume, to 0.003 eV/Å, and found its force constants by perturbation theory, at 300 eV and Γ. They were interpolated to 4×4×4 wavevectors, with the long-ranged forces of the Born charges. A mode's diffusivity sums its couplings to the others by the heat flux, and we gave that sum's delta function a Gaussian's standard deviation of 0.36 meV, which is four spacings of the lower half of the modes. The modes have Bose–Einstein statistics, and the structure is frozen at every temperature. Anharmonicity, the long free paths of sound waves, any electrons' heat and a film's interfaces are left out.", "known_error": "It usually reads low, and it failed its check on changes. For about 35 chalcogenide glasses and films at room temperature, it gave a median of about 0.75 of the measured value, and 0.6 to 1.15 for eight in ten. Most bulk selenides read about 0.7, as did Ge₂Sb₂Te₅, the best-measured film, while one laboratory's films and two Te-rich glasses mostly read high. It followed the changes among bulk Ge–Ga–Se glasses, but among like tellurides it did worse than assuming none. Other temperatures are unchecked, and many such glasses soften or crystallise below 600 K.", "at_300_k_w_per_m_k": 0.136, "along_x_y_and_z_at_300_k_w_per_m_k": [0.105, 0.167, 0.136], "by_temperature_w_per_m_k": {"100 K": 0.126, "150 K": 0.132, "200 K": 0.134, "250 K": 0.136, "300 K": 0.136, "400 K": 0.137, "500 K": 0.137, "600 K": 0.137}}, "dielectric_response": {"method": "Perturbation theory in r²SCAN+rVV10 by our DFT code, on one shifted k-point, with the ions' part from the harmonic modes at Γ. One soft mode can dominate that part in a cell.", "known_error": "These weren't checked against measurements, and defect levels in a quenched cell's gap can inflate them. In 99 chalcogenide cells the electronic constant was a median 6% above that of a method in VASP, and the static one 9%. In this cell, the program warned that the k-points may be too few for this response.", "electronic_dielectric_constant": 11.7, "static_dielectric_constant": 18.8, "mean_born_charges_e": {"As": 0.68, "Ge": 2.25, "Se": -1.53, "Te": -0.58}}, "run_times": ["r²SCAN+rVV10 relaxation, perturbation theory with a field and Allen–Feldman sums in our DFT code (103 atoms): 2,778 s on 16 vCPUs (AMD EPYC)."]}